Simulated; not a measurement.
{"formula": "MnF4", "space_group": "P4_2/mnm", "property": "magnetic ground state among collinear orders", "method": {"name": "r²SCAN+U+rVV10 (U = 1.7 eV on Mn)", "program": "dft", "known_error": "On oxides and halides with a U in our tests, it told rightly whether a magnet has a net moment or is an antiferromagnet in 158 of 184, missed measured ordered moments by 0.3 μB on average, and gave an order to 10 of 11 that really have none. Its competing phases and elements may have used any of our builds. Put on one zero, their energies agreed within 0.13 meV per atom in nine of ten, but about one magnetic run in fifty ended in another state."}, "notes": ["The moments are spins alone, and a site's is that within a sphere whose radius is about 0.4 of its atom's shortest bond.", "A label such as F3 counts that element's sites, in the structure's order.", "In our tests on five chlorides and bromides, the gap in r²SCAN with a U was up to 1.5 eV too narrow. We have tested no fluoride, whose gap may be several eV too narrow."], "caution": "Some of these results are doubtful; see the notes after them.", "structure": {"cell": {"a": 7.931, "c": 3.704}, "sites": [["Mn", "4f", 0.1343, 0.1343, 0], ["F", "4g", 0.1058, 0.8942, 0], ["F", "4g", 0.3757, 0.6243, 0], ["F", "8i", 0.122, 0.349, 0]], "relaxed_in": "r²SCAN+U+rVV10 (U = 1.7 eV on Mn)", "starting_structure": "a guess, made by putting other elements into another crystal's structure, and relaxing or resizing it with learned potentials"}, "values": {"magnetic_order": "antiferromagnetic", "kind_of_order_is_decided_in_this_method": true, "net_moment_μB_per_formula_unit": 0.0, "site_moments_μB": {"Mn": [2.34, -2.34], "F3": [0.07, -0.07]}, "list_of_orders": [{"order": "the ground state's order (spins opposed in all of the Mn–Mn pairs at 3.01 Å, all at 3.71 Å and none at 6.18 Å)", "energy_meV_per_magnetic_atom": -3.4}, {"order": "spins opposed in all of the Mn–Mn pairs at 3.01 Å, all at 3.71 Å and all at 6.18 Å", "energy_meV_per_magnetic_atom": -3.4}, {"order": "spins opposed in all of the Mn–Mn pairs at 3.01 Å, all at 3.71 Å and half at 6.18 Å", "energy_meV_per_magnetic_atom": -3.2}, {"order": "spins opposed in all of the Mn–Mn pairs at 3.01 Å, none at 3.71 Å and none at 6.18 Å", "energy_meV_per_magnetic_atom": -2.4}, {"order": "parallel spins", "energy_meV_per_magnetic_atom": 0}]}, "ground_state": {"method": "r²SCAN+U+rVV10", "program": "dft", "energy_above_hull_meV_per_atom": 36}, "notes_on_the_results": {"notes": ["By their coarse meshes of k-points, the list's energies can be several meV off.", "The crystal lies 36 meV per atom above another structure of this formula, one from the Materials Project in space group I4_1/a.", "Spins are opposed in all of the Mn–Mn pairs at 3.01 Å and in all at 3.70 Å. The pairs that F bridges at over 140° are Mn–F–Mn at 3.70 Å (173°), all opposed.", "This is the lowest state found from 13 collinear starts. The list's distances and energies, per Mn, are from rougher runs with fewer k-points, on the structure relaxed from parallel spins. With the two compared states relaxed and with the full k-points, this state lies 4.2 meV per Mn below parallel spins. In rougher runs, whose k-points may differ, another magnetic order lies only 2.3 meV per Mn above the one that is given, and has a gap in r²SCAN+U+rVV10 that is about 0.8 eV narrower. The list leaves out further states, from −2.4 up."]}}